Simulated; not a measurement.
{"formula": "Rb4K2Be2O5", "space_group": "C2/m", "property": "electric field gradients and quadrupole couplings", "method": {"name": "r²SCAN", "program": "dft", "known_error": "In our tests on 74 crystals, 83 quadrupole couplings of various elements lay typically 10% from the measured ones, and within 25% four times in five, though small ones can be far off."}, "notes": ["The gradients are for atoms at rest. Vzz is the tensor's principal value of largest size. A coupling is the size of eQVzz/h, for the isotope's tabulated quadrupole moment Q (Stone, IAEA, INDC(NDS)-0833, 2021). A site's number counts its element's sites in the structure's order.", "The remaining notes are on the crystal's structure and ground state.", "The gap in r²SCAN is typically 20 to 30% too narrow, by our tests."], "caution": "Some of these results are doubtful; see the notes after them.", "structure": {"cell": {"a": 6.582, "b": 11.31, "c": 6.486, "beta": 95.87}, "sites": [["Rb", "4g", 0, 0.2429, 0], ["Rb", "4i", 0.3393, 0, 0.682], ["K", "4h", 0, 0.2264, 0.5], ["Be", "4i", 0.1792, 0, 0.1864], ["O", "2a", 0, 0, 0], ["O", "8j", 0.2316, 0.3803, 0.7211]], "relaxed_in": "r²SCAN", "starting_structure": "a guess, made by putting other elements into another crystal's structure, and relaxing or resizing it with learned potentials"}, "values": {"sites": {"Rb1": {"Vzz_1e21_V_per_m2": -4.56, "asymmetry": 0.87, "isotope": "87Rb", "quadrupole_coupling_size_MHz": 14.7, "highest_NQR_line_MHz": 8.23}, "Rb2": {"Vzz_1e21_V_per_m2": 7.35, "asymmetry": 0.16, "isotope": "87Rb", "quadrupole_coupling_size_MHz": 23.7, "highest_NQR_line_MHz": 11.9}, "K": {"Vzz_1e21_V_per_m2": 1.78, "asymmetry": 0.67, "Vzz_axis": "at 45° to its shortest bond (to O)", "isotope": "39K", "quadrupole_coupling_size_MHz": 2.59, "highest_NQR_line_MHz": 1.39}, "Be": {"Vzz_1e21_V_per_m2": 1.2, "asymmetry": 0.22, "isotope": "9Be", "quadrupole_coupling_size_MHz": 1.54, "highest_NQR_line_MHz": 0.774}, "O1": {"Vzz_1e21_V_per_m2": -5.86, "asymmetry": 0.03, "isotope": "17O", "quadrupole_coupling_size_MHz": 3.63, "highest_NQR_line_MHz": 1.09}, "O2": {"Vzz_1e21_V_per_m2": -2.94, "asymmetry": 0.45, "isotope": "17O", "quadrupole_coupling_size_MHz": 1.82, "highest_NQR_line_MHz": 0.526}}}, "ground_state": {"method": "r²SCAN", "program": "dft", "energy_above_hull_meV_per_atom": 7, "magnetic_order": "none"}, "notes_on_the_results": {"notes": ["Where the asymmetry is near 1, Vzz's sign and axis say little."]}, "run_times": {"this_property": ["r²SCAN single point with electric field gradients (13 atoms, 180 k-points): 20 s on 4 vCPUs (Intel Xeon)."]}}